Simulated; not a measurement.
{"formula": "Hf2ZrPtAu2Al3", "space_group": "Amm2", "property": "surface energy and work function", "of": {"face": "(0 1 1)", "terminations": ["Hf, with Au at 0.48 Å beneath it as cut", "Zr, with Au at 0.48 Å beneath it as cut"]}, "method": {"name": "r²SCAN on a slab", "program": "dft", "known_error": "In our r²SCAN tests, work functions were 0.2 eV too low on average and up to 0.7 (37 faces of 16 crystals), and five elements' mean surface energies within 21% of measurement; compounds' are untested."}, "notes": ["The surface stress is rough: in our test on one face of a metal, it went from 0.8 to 1.9 N/m with the mesh and the thickness.", "The cut breaks 10.8 Hf–Zr (3.51 to 3.54 Å), 7.2 Au–Al (2.61 Å), 7.2 Hf–Al (3.10 Å), 7.2 Hf–Au (2.87 Å), 7.2 Zr–Al (3.08 Å), 7.2 Zr–Au (2.91 Å) and 3.6 Hf–Hf (3.52 Å) bonds per nm², for the two new faces together.", "The slab's two sides differ, so its energy and stress are their means, and any pair of numbers is in the order of the terminations.", "The slab is bare and stoichiometric. A learned potential (PET-OMat) chose its cut and starting positions, from which r²SCAN relaxed it, with its middle held. A reconstruction may have been missed, and no other thickness was tried.", "The values leave out spin–orbit coupling."], "values": {"mean_surface_energy_J_per_m2": 2.08, "work_function_eV": [3.69, 3.49], "mean_tensile_surface_stress_averaged_over_directions_N_per_m": 1.4, "outer_atoms_move_out_from_slab_middle_A": [{"Hf": -0.23}, {"Zr": -0.21}]}, "structure": {"cell": {"a": 4.102, "b": 11.735, "c": 6.722}, "sites": [["Hf", "4d", 0, 0.2062, 0], ["Zr", "2a", 0, 0, 0.3793], ["Pt", "2a", 0, 0, 0.7984], ["Au", "4e", 0.5, 0.1686, 0.2924], ["Al", "2b", 0.5, 0, 0.0384], ["Al", "4e", 0.5, 0.1211, 0.6711]], "relaxed_in": "r²SCAN", "starting_structure": "a calculated one from the Open Quantum Materials Database", "slab": {"atoms": 27, "thickness_A": 17.5, "surface_cell": {"a": 4.1, "b": 6.76, "gamma": 90.0}}}, "ground_state": {"method": "r²SCAN", "program": "dft", "energy_above_hull_meV_per_atom": 0, "magnetic_order": "none"}, "notes_on_the_results": {"notes": ["Another cut of this face gives 2.06 J/m², as the mean of its two sides."]}, "run_times": {"this_property": ["The learned potential PET-OMat, first guess at the structure, which DFT may not use (9 atoms): 10 s on 4 vCPUs (AMD EPYC).", "The learned potential PET-OMat, screening and relaxations of candidate slabs, 3 runs (at most 112 atoms): from 56 s (1 face) to 3.7 min (12 faces) on 16 vCPUs (AMD EPYC), summing to 6.0 min.", "r²SCAN relaxation in a fixed cell, 6 runs (cell with vacuum): from 40 s to 1.7 min (both of those: 27 atoms, 54 k-points, 5 steps) on 16 vCPUs, summing to 6.9 min.", "r²SCAN single point, 10 runs: from 22 s (9 atoms, 1,225 k-points) to 2.6 min (54 atoms, 70 k-points, cell with vacuum) on 16 vCPUs, summing to 11 min.", "Together these used 6.4 vCPU-hours.", "These runs were for 6 cuts of its faces together."]}}